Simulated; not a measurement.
{"formula": "LaYGaSi", "space_group": "Amm2", "property": "Bader charges", "method": {"name": "r²SCAN, with Bader's analysis of the density", "program": "our DFT code", "known_error": "In our tests on over 100 crystals, our DFT code's and VASP's mean charges of an element differed by 0.01 e in the median, and by about 0.3 e at most, in perchlorates, where our DFT code's match a calculation with all the electrons."}, "notes": ["A Bader charge is not an oxidation state: in a salt it's usually smaller, and in an alloy it also counts how the atoms share the space.", "Our own script averages the atoms' charges, and gives any maximum of the density on a bond between two like atoms of a non-metal or metalloid to those atoms.", "Electrons between the atoms, as in an electride, count as an atom's unless the density has a maximum there."], "caution": "The crystal's structure or ground state is in some doubt; see the notes after the results.", "values": {"mean_charges_e": {"La": 1.23, "Y": 1.53, "Ga": -1.16, "Si": -1.61}, "mean_basin_volumes_Å3": {"La": 25.0, "Y": 18.7, "Ga": 26.3, "Si": 30.0}}, "structure": {"cell": {"a": 4.038, "b": 4.435, "c": 11.164}, "sites": [["La", "2a", 0, 0, 0], ["Y", "2b", 0.5, 0, 0.2807], ["Ga", "2b", 0.5, 0, 0.5777], ["Si", "2a", 0, 0, 0.7174]], "relaxed_in": "r²SCAN", "starting_structure": "a calculated one from the Alexandria database"}, "ground_state": {"method": "r²SCAN", "program": "our DFT code", "energy_above_hull_meV_per_atom": 31, "magnetic_order": "ferromagnetic", "kind_of_order_is_decided_in_this_method": false}, "notes_on_the_results": {"notes": ["The remaining notes are on the crystal's structure and ground state.", "The magnetic order is undecided, since a rougher run with opposed spins, which are slight within the atomic spheres, ended near or below parallel spins and wasn't followed up. DFT often gives a metal weak moments that the real one lacks, so this one's may not be real."]}, "run_times": {"this_property": ["Our DFT code, r²SCAN single point with Bader charges (4 atoms, 2,160 k-points, spin-polarised): 66 s on 16 vCPUs (AMD EPYC)."]}}